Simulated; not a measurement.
{"formula": "TaWIr6", "space_group": "P-6m2", "property": "surface energy and work function", "of": {"face": "(1 0 -1 1)", "terminations": ["2 Ir, with WIr at 1.09 Å beneath it as cut", "2 Ir, with TaIr at 1.07 Å beneath it as cut"]}, "method": {"name": "r²SCAN on a slab", "program": "dft", "known_error": "In our r²SCAN tests, work functions were 0.2 eV too low on average and up to 0.7 (37 faces of 16 crystals), and five elements' mean surface energies within 21% of measurement; compounds' are untested."}, "notes": ["The surface stress is rough: in our test on one face of a metal, it went from 0.8 to 1.9 N/m with the mesh and the thickness.", "The slab's two sides differ, so its energy and stress are their means, and any pair of numbers is in the order of the terminations.", "The slab is bare and stoichiometric. A learned potential (PET-OMat) chose its cut and starting positions, from which r²SCAN relaxed it, with its middle held. A reconstruction may have been missed, and no other thickness was tried.", "The values leave out spin–orbit coupling."], "structure": {"cell": {"a": 5.528, "c": 4.419}, "sites": [["Ta", "1a", 0, 0, 0], ["W", "1d", "1/3", "2/3", 0.5], ["Ir", "3j", 0.4998, 0.5002, 0], ["Ir", "3k", 0.8302, 0.1698, 0.5]], "relaxed_in": "r²SCAN", "starting_structure": "a calculated one from the Open Quantum Materials Database", "slab": {"atoms": 32, "thickness_A": 13.0, "surface_cell": {"a": 5.53, "b": 7.08, "gamma": 67.0}}}, "values": {"mean_surface_energy_J_per_m2": 3.48, "work_function_eV": [4.75, 4.77], "mean_tensile_surface_stress_averaged_over_directions_N_per_m": 4.2, "outer_atoms_move_out_from_slab_middle_A": [{"Ir": -0.14}, {"Ir": -0.14}]}, "ground_state": {"method": "r²SCAN", "program": "dft", "energy_above_hull_meV_per_atom": 0, "magnetic_order": "none"}, "notes_on_the_results": {"notes": ["The cut breaks 27.8 Ir–Ir (2.72 to 2.82 Å), 13.9 Ta–Ir (2.74 to 2.76 Å) and 13.9 W–Ir (2.72 to 2.76 Å) bonds per nm², for the two new faces together.", "Another cut of this face gives 3.45 J/m², as the mean of its two sides."]}, "run_times": {"this_property": ["The learned potential PET-OMat, first guess at the structure, which DFT may not use (8 atoms): 7 s on 4 vCPUs (AMD EPYC).", "The learned potential PET-OMat, screening and relaxations of candidate slabs, 3 runs (at most 112 atoms): from 36 s (1 face) to 2.9 min (12 faces) on 16 vCPUs (AMD EPYC), summing to 4.6 min.", "r²SCAN relaxation in a fixed cell, 4 runs (cell with vacuum, 5 steps): from 20 s (24 atoms, 63 k-points) to 88 s (32 atoms, 49 k-points) on 16 vCPUs, summing to 2.9 min.", "r²SCAN single point, 4 runs (cell with vacuum): from 12 s (24 atoms, 100 k-points) to 2.4 min (32 atoms, 100 k-points) on 16 vCPUs, summing to 5.5 min.", "r²SCAN single point, 3 runs (8 atoms): from 42 s (1,500 k-points) to 3.4 min (1,820 k-points) on 4 vCPUs (Intel Xeon), summing to 6.5 min.", "Together these used 3.9 vCPU-hours.", "These runs were for 4 cuts of its faces together."]}}